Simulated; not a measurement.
{"formula": "Pt0.867Ag0.133S", "space_group": "P4_2/mmc", "property": "random alloy", "of": {"alloy": "Pt1-xAgxS", "x": 0.133}, "method": {"name": "r²SCAN on a special quasirandom cell of 60 atoms, at 0 K and without the entropy of mixing", "program": "The DFT code, and icet 4.0 for the arrangement", "known_error": "We have no test on such alloys, and in our tests on eight alloys of two metals, the mixing energy missed the measured or fitted one by 17 meV per atom on average, and by 48 in Cu–Au."}, "notes": ["The cell holds only 4 Ag atoms, so it is a rough stand-in for a random alloy.", "The distances are means over each shared site's 4 nearest atoms.", "The formation energy is relative to fcc Ag, fcc Pt and orthorhombic S₈."], "caution": "Some of these results are doubtful; see the notes after them.", "structure": {"cell": {"a": 3.525, "c": 6.165}, "sites": [[{"Pt": 0.867, "Ag": 0.133}, "2c", 0, 0.5, 0], ["S", "2e", 0, 0, 0.25]], "relaxed_in": "r²SCAN", "starting_structure": "one between the relaxed PtS and AgS, both begun in the structure of PtS, which is a measured one from the Crystallography Open Database"}, "values": {"mixing_energy_meV_per_atom": 10.5, "interaction_parameter_eV_per_shared_site": 0.182, "formation_energy_eV_per_atom": -0.464, "net_spin_moment_μB_per_atom": 0.0, "density_g_per_cm3": 9.34, "volume_Å3_per_atom": 19.15, "volume_above_vegards_law_percent": 0.0, "mean_nearest_neighbour_distances_Å": {"Pt–S": 2.33, "Ag–S": 2.45}}, "ground_state": {"method": "r²SCAN", "program": "dft", "energy_above_hull_meV_per_atom": 30}, "notes_on_the_results": {"notes": ["The cell has no gap in r²SCAN, so HSE06 wasn't run.", "Among measured and predicted phases the hull is of PtS (P4_2/mmc), Ag2S (Cmcm) and PtS2 (P-3m1), and lies 19 meV per atom below the end members in this structure, from which the mixing energy is taken.", "The mixing energy takes the end members on the cell's own k-points, and would be 10.6 meV per atom with them on their usual meshes. In our tests on small cells of metals, the k-points left errors of up to 4 meV per atom in the mixing energy.", "Neither end member was found to have moments, and the cell was started with parallel spins on Ag. Another cell, which was started without spin, gave a mixing energy of 10.5 meV per atom, at x = 0.133. No other start was tried, so a lower state may exist.", "The cell ended with next to no moment.", "The structure is the supercell's average, in PtS's symmetry, and the atoms lie up to 0.19 Å from its sites. A learned potential took the relaxation's first steps, and DFT finished it."]}, "run_times": {"this_property": ["r²SCAN single point, 4 runs (4 atoms): from 3 s (128 k-points, spin-polarised) to 6 s (150 k-points) on 4 vCPUs (Intel Xeon), summing to 16 s.", "r²SCAN relaxation (4 atoms, 294 k-points, 5 steps): 5 s on 4 vCPUs (Intel Xeon).", "r²SCAN single point with band energies, 3 runs (4 atoms, 294 k-points): from 4 s (bands at 11 k-points) to 6 s (bands at 167 k-points) on 4 vCPUs (Intel Xeon), summing to 14 s.", "r²SCAN+SOC single point with band energies (4 atoms, 150 k-points, bands at 12 k-points): 9 s on 4 vCPUs (Intel Xeon).", "The learned potential PET-MAD, first guess at the structure, which DFT may not use (4 atoms): 15 s on 4 vCPUs (AMD EPYC).", "r²SCAN single point, 4 runs (4 atoms): from 4 s (384 k-points, light settings) to 6 s (384 k-points, spin-polarised, light settings) on 4 vCPUs (AMD EPYC), summing to 22 s.", "r²SCAN single point, 4 runs: from 15 s (4 atoms, 1,440 k-points) to 8.5 min (60 atoms, 96 k-points, spin-polarised) on 16 vCPUs (AMD EPYC), summing to 12 min.", "r²SCAN relaxation (4 atoms, 392 k-points, 5 steps): 10 s on 4 vCPUs (AMD EPYC).", "r²SCAN relaxation, 4 runs (5 steps): from 9 s (4 atoms, 2,268 k-points) to 7.5 min (60 atoms, 36 k-points, spin-polarised) on 16 vCPUs (AMD EPYC), summing to 18 min.", "r²SCAN single point with band energies (4 atoms, 486 k-points, bands at 234 k-points): 13 s on 4 vCPUs (AMD EPYC).", "The learned potential PET-OMat, relaxations of the shaken end members, with the choice of their supercell (60 atoms): 43 s on 4 vCPUs (AMD EPYC).", "icet and the learned potential PET-OMat, search for a special quasirandom structure, and its relaxation to start DFT from (60 atoms): 56 s on 4 vCPUs (AMD EPYC).", "Together these used 8.1 vCPU-hours.", "Of these, the runs added for a random alloy's supercell (methods run: r²SCAN, a learned potential) used 8.1 vCPU-hours.", "A calculation may also rest on runs that weren't added for it.", "Its runs, timed or not, include those on its pure end members."]}}